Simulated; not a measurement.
{"formula": "Li2MnF6", "space_group": "P-3m1", "property": "infrared spectrum", "method": {"name": "r²SCAN+U (U = 1.7 eV on Mn), from the harmonic vibrations at Γ and the Born charges, with those charges from Berry phases, and with the electronic permittivity in HSE06", "program": "dft", "known_error": "In our tests of r²SCAN on 200 measured infrared and Raman lines of 41 crystals, half of the frequencies were within 1.6% and nine in ten within 7%, soft ones worst, but no intensity was compared with a measurement; none of those tests was on a magnet."}, "notes": ["In our tests HSE06's electronic permittivity was 5% below the measured one in MnO, and 7 to 25% below PBEsol+U's in four oxides.", "By symmetry, the optical modes are 8A1g + 13Eg, seen in Raman spectra alone; 9A2u + 13Eu, seen in infrared spectra alone; and 4A1u + 5A2g, seen in neither.", "Only a few kinds of bond are examined in naming a mode's motion, so it may also stretch others.", "The lines are at their harmonic, transverse frequencies. Stability away from Γ wasn't calculated. Intensities are areas, averaged over directions and for a mole of the formula as it's written. A relative one has the largest as 100, and is null where symmetry forbids the line. Brackets give the direction of the field that is absorbed. Only the main shares of the kinetic energy are given.", "The remaining notes are on the crystal's structure and ground state.", "In our tests on five chlorides and bromides, the gap in r²SCAN with a U was up to 1.5 eV too narrow. We have tested no fluoride, whose gap may be several eV too narrow.", "r²SCAN+U can choose the wrong magnetic order, or give one to a crystal that really has none."], "caution": "The crystal's structure or ground state is in some doubt; see the notes after the results.", "values": {"infrared_active_lines": 22, "strongest_line_cm-1": 590, "its_intensity_km_per_mol": 856, "total_intensity_km_per_mol": 3158, "highest_polar_longitudinal_frequency_cm-1": 719, "lines": [{"frequency_cm-1": 96, "symmetry": "A2u (∥ c)", "relative_intensity": 0, "raman_active": false, "kinetic_energy": "F 57%, Mn 42%", "motion": "shifts MnF₆ groups"}, {"frequency_cm-1": 113, "symmetry": "A1g", "relative_intensity": null, "raman_active": true, "kinetic_energy": "F 73%, Mn 27%", "motion": "shifts MnF₆ groups"}, {"frequency_cm-1": 115, "symmetry": "A2g", "relative_intensity": null, "raman_active": false, "kinetic_energy": "Li 60%, F 40%"}, {"frequency_cm-1": 126, "symmetry": "Eg", "relative_intensity": null, "raman_active": true, "kinetic_energy": "F 67%, Mn 25%", "motion": "shifts MnF₆ groups"}, {"frequency_cm-1": 131, "symmetry": "A1u", "relative_intensity": null, "raman_active": false, "kinetic_energy": "F 96%", "motion": "turns MnF₆ groups"}, {"frequency_cm-1": 136, "symmetry": "Eu (⊥ c)", "relative_intensity": 0, "raman_active": false, "kinetic_energy": "F 60%, Mn 38%", "motion": "shifts MnF₆ groups"}, {"frequency_cm-1": 138, "symmetry": "Eg", "relative_intensity": null, "raman_active": true, "kinetic_energy": "F 73%", "motion": "turns MnF₆ groups"}, {"frequency_cm-1": 144, "symmetry": "A2g", "relative_intensity": null, "raman_active": false, "kinetic_energy": "F 75%, Li 25%", "motion": "turns MnF₆ groups"}, {"frequency_cm-1": 153, "symmetry": "Eu (⊥ c)", "relative_intensity": 0, "raman_active": false, "kinetic_energy": "F 91%", "motion": "turns MnF₆ groups"}, {"frequency_cm-1": 170, "symmetry": "Eg", "relative_intensity": null, "raman_active": true, "kinetic_energy": "F 97%", "motion": "turns MnF₆ groups"}, {"frequency_cm-1": 184, "symmetry": "A2g", "relative_intensity": null, "raman_active": false, "kinetic_energy": "F 69%, Li 31%", "motion": "turns MnF₆ groups"}, {"frequency_cm-1": 212, "symmetry": "Eu (⊥ c)", "relative_intensity": 23, "raman_active": false, "kinetic_energy": "Li 87%"}, {"frequency_cm-1": 214, "symmetry": "Eg", "relative_intensity": null, "raman_active": true, "kinetic_energy": "Li 73%, F 25%"}, {"frequency_cm-1": 237, "symmetry": "Eu (⊥ c)", "relative_intensity": 7, "raman_active": false, "kinetic_energy": "F 89%", "motion": "bends MnF₆ groups"}, {"frequency_cm-1": 239, "symmetry": "A2u (∥ c)", "relative_intensity": 43, "raman_active": false, "kinetic_energy": "Li 62%, F 30%"}, {"frequency_cm-1": 241, "symmetry": "A2g", "relative_intensity": null, "raman_active": false, "kinetic_energy": "F 74%, Li 26%", "motion": "bends MnF₆ groups"}, {"frequency_cm-1": 264, "symmetry": "A1u", "relative_intensity": null, "raman_active": false, "kinetic_energy": "F 87%", "motion": "bends MnF₆ groups"}, {"frequency_cm-1": 271, "symmetry": "Eu (⊥ c)", "relative_intensity": 7, "raman_active": false, "kinetic_energy": "F 92%", "motion": "bends MnF₆ groups"}, {"frequency_cm-1": 277, "symmetry": "Eg", "relative_intensity": null, "raman_active": true, "kinetic_energy": "F 99%", "motion": "bends MnF₆ groups"}, {"frequency_cm-1": 293, "symmetry": "Eg", "relative_intensity": null, "raman_active": true, "kinetic_energy": "F 77%, Li 23%", "motion": "bends MnF₆ groups"}, {"frequency_cm-1": 303, "symmetry": "A2u (∥ c)", "relative_intensity": 0, "raman_active": false, "kinetic_energy": "F 76%, Mn 19%", "motion": "bends MnF₆ groups"}, {"frequency_cm-1": 305, "symmetry": "Eu (⊥ c)", "relative_intensity": 2, "raman_active": false, "kinetic_energy": "F 88%", "motion": "bends MnF₆ groups"}, {"frequency_cm-1": 309, "symmetry": "A2u (∥ c)", "relative_intensity": 19, "raman_active": false, "kinetic_energy": "F 73%, Li 18%", "motion": "bends MnF₆ groups"}, {"frequency_cm-1": 310, "symmetry": "Eu (⊥ c)", "relative_intensity": 17, "raman_active": false, "kinetic_energy": "F 56%, Li 36%", "motion": "bends MnF₆ groups"}, {"frequency_cm-1": 312, "symmetry": "A1g", "relative_intensity": null, "raman_active": true, "kinetic_energy": "F 75%, Mn 23%", "motion": "bends MnF₆ groups"}, {"frequency_cm-1": 317, "symmetry": "A2g", "relative_intensity": null, "raman_active": false, "kinetic_energy": "Li 57%, F 43%"}, {"frequency_cm-1": 319, "symmetry": "A1u", "relative_intensity": null, "raman_active": false, "kinetic_energy": "F 98%", "motion": "bends MnF₆ groups"}, {"frequency_cm-1": 323, "symmetry": "A1g", "relative_intensity": null, "raman_active": true, "kinetic_energy": "F 93%", "motion": "bends MnF₆ groups"}, {"frequency_cm-1": 327, "symmetry": "A2u (∥ c)", "relative_intensity": 2, "raman_active": false, "kinetic_energy": "F 91%", "motion": "bends MnF₆ groups"}, {"frequency_cm-1": 330, "symmetry": "Eg", "relative_intensity": null, "raman_active": true, "kinetic_energy": "F 88%", "motion": "bends MnF₆ groups"}, {"frequency_cm-1": 334, "symmetry": "A1g", "relative_intensity": null, "raman_active": true, "kinetic_energy": "F 99%", "motion": "bends MnF₆ groups"}, {"frequency_cm-1": 338, "symmetry": "Eg", "relative_intensity": null, "raman_active": true, "kinetic_energy": "F 77%", "motion": "bends MnF₆ groups"}, {"frequency_cm-1": 346, "symmetry": "Eu (⊥ c)", "relative_intensity": 24, "raman_active": false, "kinetic_energy": "Li 44%, F 44%"}, {"frequency_cm-1": 358, "symmetry": "Eg", "relative_intensity": null, "raman_active": true, "kinetic_energy": "Li 57%, F 41%"}, {"frequency_cm-1": 372, "symmetry": "Eu (⊥ c)", "relative_intensity": 41, "raman_active": false, "kinetic_energy": "F 68%, Mn 18%", "motion": "bends MnF₆ groups"}, {"frequency_cm-1": 384, "symmetry": "A1u", "relative_intensity": null, "raman_active": false, "kinetic_energy": "Li 80%, F 20%"}, {"frequency_cm-1": 412, "symmetry": "Eu (⊥ c)", "relative_intensity": 24, "raman_active": false, "kinetic_energy": "Li 64%, F 35%"}, {"frequency_cm-1": 441, "symmetry": "A2u (∥ c)", "relative_intensity": 3, "raman_active": false, "kinetic_energy": "Li 79%"}, {"frequency_cm-1": 458, "symmetry": "Eg", "relative_intensity": null, "raman_active": true, "kinetic_energy": "Li 83%, F 16%"}, {"frequency_cm-1": 487, "symmetry": "Eu (⊥ c)", "relative_intensity": 4, "raman_active": false, "kinetic_energy": "F 98%", "motion": "stretches Mn–F antisymmetrically"}, {"frequency_cm-1": 501, "symmetry": "Eg", "relative_intensity": null, "raman_active": true, "kinetic_energy": "F 95%", "motion": "stretches Mn–F antisymmetrically"}, {"frequency_cm-1": 521, "symmetry": "A1g", "relative_intensity": null, "raman_active": true, "kinetic_energy": "Li 59%, F 26%"}, {"frequency_cm-1": 525, "symmetry": "Eg", "relative_intensity": null, "raman_active": true, "kinetic_energy": "F 95%", "motion": "stretches Mn–F antisymmetrically"}, {"frequency_cm-1": 572, "symmetry": "A1g", "relative_intensity": null, "raman_active": true, "kinetic_energy": "F 71%, Mn 21%", "motion": "stretches Mn–F"}, {"frequency_cm-1": 589, "symmetry": "A2u (∥ c)", "relative_intensity": 38, "raman_active": false, "kinetic_energy": "F 52%, Mn 41%", "motion": "stretches Mn–F antisymmetrically"}, {"frequency_cm-1": 590, "symmetry": "Eu (⊥ c)", "relative_intensity": 100, "raman_active": false, "kinetic_energy": "F 54%, Mn 44%", "motion": "stretches Mn–F antisymmetrically"}, {"frequency_cm-1": 596, "symmetry": "A2u (∥ c)", "relative_intensity": 2, "raman_active": false, "kinetic_energy": "F 86%", "motion": "stretches Mn–F"}, {"frequency_cm-1": 603, "symmetry": "A1g", "relative_intensity": null, "raman_active": true, "kinetic_energy": "F 98%", "motion": "stretches Mn–F symmetrically"}, {"frequency_cm-1": 628, "symmetry": "A1g", "relative_intensity": null, "raman_active": true, "kinetic_energy": "F 64%, Li 29%", "motion": "stretches Mn–F"}, {"frequency_cm-1": 629, "symmetry": "A2u (∥ c)", "relative_intensity": 8, "raman_active": false, "kinetic_energy": "F 61%, Mn 27%", "motion": "stretches Mn–F antisymmetrically"}, {"frequency_cm-1": 660, "symmetry": "Eg", "relative_intensity": null, "raman_active": true, "kinetic_energy": "F 51%, Mn 43%", "motion": "stretches Mn–F antisymmetrically"}, {"frequency_cm-1": 693, "symmetry": "Eu (⊥ c)", "relative_intensity": 2, "raman_active": false, "kinetic_energy": "F 50%, Mn 43%", "motion": "stretches Mn–F antisymmetrically"}]}, "structure": {"cell": {"a": 8.462, "c": 4.376}, "sites": [["Li", "6g", 0.3429, 0, 0], ["Mn", "1a", 0, 0, 0], ["Mn", "2d", "1/3", "2/3", 0.492], ["F", "6i", 0.105, 0.895, 0.2182], ["F", "6i", 0.232, 0.768, 0.7281], ["F", "6i", 0.4354, 0.5646, 0.2517]], "relaxed_in": "r²SCAN+U (U = 1.7 eV on Mn)", "starting_structure": "a calculated one from the Materials Project"}, "ground_state": {"method": "r²SCAN+U", "program": "dft", "energy_above_hull_meV_per_atom": 32, "magnetic_order": "ferromagnetic", "kind_of_order_is_decided_in_this_method": false}, "notes_on_the_results": {"notes": ["The Born charges, as means over directions and each element's atoms, are 1.20 for Li, 3.58 for Mn and −1.00 for F. A line's dipole needn't follow from the mean Born charges, since their principal values run from −1.96 to −0.54 for F.", "The remaining notes are on the crystal's structure and ground state.", "The crystal lies 32 meV per atom above another structure of this formula, one from the Materials Project in space group P4_2/mnm.", "The magnetic order is undecided, since the lowest states are too close to rank with confidence.", "The gap depends on the order: in r²SCAN+U and on the same k-points, another state, with opposed spins and no net moment, has a gap that is 0.21 eV wider."]}, "run_times": {"this_property": ["r²SCAN+U finite-difference Γ-point phonons with their ground state (27 atoms, 36 k-points, spin-polarised): 3.5 min on 16 vCPUs (AMD EPYC).", "r²SCAN+U single point with Berry-phase polarisation (27 atoms, 54 k-points, spin-polarised): 21 s on 4 vCPUs (AMD EPYC).", "r²SCAN+U single point with Berry-phase polarisation, 18 runs (27 atoms, 54 k-points, spin-polarised): 13 to 25 s each on 16 vCPUs (AMD EPYC), summing to 5.8 min.", "HSE06 single point (27 atoms, 16 k-points, spin-polarised): 49 s on 16 vCPUs (AMD EPYC).", "HSE06 DFPT permittivity and Born charges with their ground state (27 atoms, 16 k-points, further k-points of its own for the field's response, spin-polarised): 3.8 min on 32 vCPUs (AMD EPYC).", "Together these used 4.7 vCPU-hours."]}}